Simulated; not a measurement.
{"formula": "BaSr3Cl8", "space_group": "I4/mmm", "property": "spin–orbit splittings at the band edges", "method": {"name": "r²SCAN with spin–orbit coupling", "program": "dft", "known_error": "In our tests on 11 semiconductors with no atom heavier than tellurium, r²SCAN's split-off energies were typically 5% under the measured ones (in Carrier and Wei, arXiv:cond-mat/0403409), while its gaps are usually too narrow, and its spin splittings have had only one test against measurement (Sakano et al., arXiv:1205.3005)."}, "notes": ["The bands, and so the gap, were made self-consistent with spin–orbit coupling, with no atom moved.", "The crystal has an inversion, which with time reversal keeps every level twofold, so no band's spins are split.", "Coordinates of k are in the reciprocal axes of the conventional cell.", "The remaining notes are on the crystal's structure and ground state.", "The gap of a halide in r²SCAN+rVV10 is typically 25 to 35% too narrow, by our tests."], "values": {"r²SCAN_gap_without_the_coupling_eV": 5.81, "r²SCAN_gap_with_the_coupling_eV": 5.81, "valence_top_at": "Γ", "conduction_bottom_at": "zone-boundary point k = (0, 0, 1)", "valence_spin_splitting_meV": 0, "valence_spin_splitting_coefficient_α_eV_Å": 0, "conduction_spin_splitting_meV": 0, "conduction_spin_splitting_coefficient_α_eV_Å": 0}, "structure": {"cell": {"a": 7.039, "c": 14.068}, "sites": [["Ba", "2a", 0, 0, 0], ["Sr", "2b", 0, 0, 0.5], ["Sr", "4d", 0, 0.5, 0.25], ["Cl", "16m", 0.2443, 0.2443, 0.3724]], "relaxed_in": "r²SCAN+rVV10", "starting_structure": "a calculated one from the Alexandria database"}, "ground_state": {"method": "r²SCAN+rVV10", "program": "dft", "energy_above_hull_meV_per_atom": 18, "magnetic_order": "none"}, "notes_on_the_results": {"notes": ["Without the coupling, neither edge is a threefold level that lies clear of the other bands, so no split-off energy is given."]}, "run_times": {"this_property": ["r²SCAN single point, 2 runs (12 atoms): 8 s (32 k-points) and 10 s (147 k-points) on 4 vCPUs (Intel Xeon).", "r²SCAN single point with band energies, 3 runs (12 atoms, 32 k-points): from 11 s (bands at 12 k-points) to 19 s (bands at 40 k-points) on 4 vCPUs (Intel Xeon), summing to 47 s.", "r²SCAN+SOC single point with band energies (12 atoms, 32 k-points, with a search for the band edges over many further k-points): 12 s on 16 vCPUs (Intel Xeon).", "Together these used 7.5 vCPU-minutes."]}}